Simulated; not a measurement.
{"formula": "Ho3Co11B4", "space_group": "P6/mmm", "property": "Bader charges", "method": {"name": "r²SCAN, with Bader's analysis of the density", "program": "our DFT code", "known_error": "In our tests on ten compounds of lanthanides with 4f in the core, our DFT code's charge on the lanthanide was 0.03 to 0.08 e higher than VASP's, and no other element's differed by more."}, "notes": ["A Bader charge is not an oxidation state: in a salt it's usually smaller, and in an alloy it also counts how the atoms share the space.", "Our own script averages the atoms' charges, and gives any maximum of the density on a bond between two like atoms of a non-metal or metalloid to those atoms.", "Electrons between the atoms, as in an electride, count as an atom's unless the density has a maximum there.", "The remaining notes are on the crystal's structure and ground state.", "Ho is calculated as trivalent, with its 4f electrons held in the core, so their moment and levels are left out. Its PAW file is pslibrary's, regenerated with an added f projector that was set by agreement with VASP.", "r²SCAN puts the magnetic metals Cr, Fe and Co too low in energy beside many of their compounds, so one that has been made can seem unstable, most of all where that element is among its competing phases.", "r²SCAN can give a metal moments that are too large, or that the real one lacks, and can choose the wrong order."], "caution": "The crystal's structure or ground state is in some doubt; see the notes after the results.", "structure": {"cell": {"a": 5.007, "c": 9.66}, "sites": [["Ho", "1a", 0, 0, 0], ["Ho", "2e", 0, 0, 0.3444], ["Co", "2c", "1/3", "2/3", 0], ["Co", "3g", 0.5, 0, 0.5], ["Co", "6i", 0.5, 0, 0.1996], ["B", "4h", "1/3", "2/3", 0.3519]], "relaxed_in": "r²SCAN", "starting_structure": "a calculated one from the Materials Project"}, "values": {"mean_charges_e": {"Ho": 1.54, "Co": -0.24, "B": -0.5}, "mean_basin_volumes_Å3": {"Ho": 14.3, "Co": 12.1, "B": 8.3}}, "ground_state": {"method": "r²SCAN", "program": "our DFT code", "energy_above_hull_meV_per_atom": 33, "magnetic_order_without_4f_moments": "ferromagnetic", "kind_of_order_is_decided_in_this_method": false}, "notes_on_the_results": {"notes": ["The remaining notes are on the crystal's structure and ground state.", "The magnetic order is undecided, since the lowest states are too close to rank with confidence."]}, "run_times": {"this_property": ["Our DFT code, r²SCAN single point with Bader charges (18 atoms, 600 k-points, spin-polarised): 59 s on 16 vCPUs (AMD EPYC)."]}}